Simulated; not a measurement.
{"formula": "La3NiGa3Ge2", "space_group": "P-62m", "property": "relaxed structure and formation energy", "method": {"name": "r²SCAN", "program": "dft", "known_error": "On alloys and other crystals with few anions or none in our tests, it missed measured formation enthalpies by 0.05 eV per atom and volumes by 1.5% on average. Its competing phases and elements may have used any of our builds. Put on one zero, their energies agreed within 0.13 meV per atom in nine of ten, but about one magnetic run in fifty ended in another state."}, "notes": ["A learned potential took the relaxation's first steps, and DFT finished it. No distortion of lower symmetry was looked for, except any that an order of spins or orbitals brings, so the crystal may be unstable against one.", "The hull is built from a list of measured and predicted phases of these elements, in the same method. Most of those were relaxed by a learned potential and then loosely by DFT, which in a few left the potential's cell as it was.", "In our tests the cohesive energies of 22 transition metals missed by 0.4 eV per atom on average, and a compound carries its elements' errors in proportion.", "The states at the Fermi level are averaged over about 0.1 eV.", "Our list of phases has no other structure of this formula, so none was compared."], "values": {"formation_energy_eV_per_atom": -0.726, "energy_above_hull_meV_per_atom": 107, "cohesive_energy_eV_per_atom": 4.36, "band_gap_eV": 0.0, "states_at_fermi_level_per_eV_per_atom": 0.49, "unenhanced_sommerfeld_coefficient_mJ_per_K2_per_mol_of_atoms": 1.16, "density_g_per_cm3": 6.9, "volume_Å3_per_atom": 22.2, "magnetic_order": "none", "dimensions_of_bonding": 3, "is_polar": false, "nearest_neighbours_Å": {"Ni–Ga": 2.69, "La–Ni": 2.9, "Ga–Ge": 2.95}, "neighbours": {"La": "1 Ni at 2.90 Å, 4 Ge at 3.11 Å, 6 Ga (4 at 3.32 and 2 at 3.55 Å) and 4 La at 3.88 Å", "Ni": "6 Ga at 2.69 Å and 3 La at 2.90 Å", "Ga": "2 Ni at 2.69 Å, 2 Ga at 2.75 Å, 2 Ge at 2.95 Å and 6 La (4 at 3.32 and 2 at 3.55 Å)", "Ge": "3 Ga at 2.95 Å and 6 La at 3.11 Å"}, "lowest_mixture_of_other_formulas": [{"formula": "LaGa2", "space_group": "P6/mmm", "share_of_atoms": 0.5, "formation_energy_eV_per_atom": -0.819, "structure_is_from": "the Materials Project"}, {"formula": "La3Ni2Ge4", "space_group": "C2/m", "share_of_atoms": 0.5, "formation_energy_eV_per_atom": -0.847, "structure_is_from": "Alexandria"}], "energy_above_that_mixture_meV_per_atom": 107}, "structure": {"cell": {"a": 7.3, "c": 4.329}, "sites": [["La", "3f", 0.3969, 0, 0], ["Ni", "1a", 0, 0, 0], ["Ga", "3g", 0.7824, 0, 0.5], ["Ge", "2d", "1/3", "2/3", 0.5]], "relaxed_in": "r²SCAN", "before_relaxation": {"source": "a calculated one from the Alexandria database", "space_group": "P-62m", "cell": {"a": 7.317, "c": 4.351}, "sites": [["La", "3f", 0.3969, 0, 0], ["Ni", "1a", 0, 0, 0], ["Ga", "3g", 0.7783, 0, 0.5], ["Ge", "2d", "1/3", "2/3", 0.5]]}}, "notes_on_the_results": {"notes": ["The formation energy is relative to double hcp La, ferromagnetic fcc Ni, α-Ga and diamond Ge.", "No lower state came from starting with parallel or opposed spins."]}, "run_times": {"relaxation_and_ground_state": ["The learned potential PET-OMat, first guess at the structure, which DFT may not use (9 atoms): 9 s on 4 vCPUs (AMD EPYC).", "r²SCAN single point, 8 runs: from 12 s (9 atoms, 200 k-points, light settings) to 39 s (9 atoms, 96 k-points, spin-polarised) on 4 vCPUs, summing to 3.2 min.", "r²SCAN single point, 2 runs (18 atoms, 144 k-points, spin-polarised, light settings): 17 to 26 s each on 16 vCPUs (AMD EPYC).", "r²SCAN relaxation (9 atoms, 225 k-points, 6 steps): 31 s on 4 vCPUs (Intel Xeon).", "r²SCAN single point with band energies (9 atoms, 324 k-points, bands at 116 k-points): 11 s on 16 vCPUs (Intel Xeon).", "Together these used 30 vCPU-minutes."]}}